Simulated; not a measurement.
{"step": "Si2H6* → 2 SiH3*", "covered_by": "Cl*, 8 in the cell, or 7.8 a nm²", "face": "Ir(111)", "about": "Part of a network of reactions for the thermal atomic layer deposition of Ir on itself. The slab was cut from the crystal at rev-vdW-DF2's lattice (a = 3.859 Å), and is 11.1 Å thick, with its lowest 67% of atoms held. In rev-vdW-DF2's tests of this slab with Cl, CO and an adatom, a finer k-mesh than the energies' moved an energy of adsorption by up to 0.02 eV (1.0%), a wider cell (where the site was the same) by 0.05 eV (2.3%), and more held layers by 0.06 eV (2.9%), where the percentages are of those energies' mean size.", "method": "Plane-wave PAW DFT in our DFT code. rev-vdW-DF2 made the structures and vibrations, from starts that learned potentials proposed, and r²SCAN+rVV10, optB88-vdW and RPBE are single points on those structures. optB88-vdW is close kin to rev-vdW-DF2, so their agreement shows little. RPBE has no dispersion, so it binds large fragments too weakly, to the slab and to each other. A star marks what is adsorbed. Energies are electronic, with no zero-point energy unless they say so. PET-MAD ran with D3 dispersion. The slab is Ir96, with its lowest 64 atoms held, in a cell of 1.03 nm² by 32.5 Å, with a dipole correction. Its k-mesh is 2×2 shifted for structures and 3×3 shifted for energies, which are extrapolated from a Gaussian smearing of 0.2 eV. Each energy had a search for lower electronic states. rev-vdW-DF2's also tested for a magnet, and the other methods have spin only where it found one. In a bond or a structure the slab's atoms are marked (s) and the layer's (l), and z is from the slab's highest atom under the layer alone. Atoms count as bonded within 1.22 times the sum of their covalent radii plus 0.1 Å, and hollows of different stacking aren't told apart. Wavenumbers are with the slab held still, so by the reduced mass the stretch of a bond to one of its atoms is too low, by up to about half where that atom is much the lighter. The layer is held still too, so the stretch of a heavy atom's bond to one of its light atoms can be several times too low. The layer's copies are spectators, and whatever the equation names is added to them. Every structure has that same count, which stay whole on the slab but are arranged anew, and its energy is taken against the layer alone, as its own search arranged it, which needn't be the lowest way. What is added can squeeze the spectators into the rest of a small cell, which can cost more than on a wide face at this coverage. Only a metal atom that is added, bare or in a complex, may bond to spectators, and not if one of its ligands is their like. Any other bond to one counts as another species, and so as another step. Whether such a layer would form, or last at a process's temperature, isn't tested here. Each reactant and product is at its lowest found, in a cell of its own with the whole layer. But Si2H6* was sought by landing the free molecule, so a lower form may lie behind a barrier. A path may pass through such a form, and the values still count from the given one.", "the_layer_alone_in_rev-vdW-DF2": {"copies_by_their_bonds": {"Cl to 1 Ir": 4, "Cl to 3 Ir": 4}}, "search": "The learned potential PET-MAD began 36 scans and 80 guesses with the bonds half made, and refined the lowest.", "known_errors": ["Against 15 barriers of small molecules on Ru, Rh, Ir and NiAl, derived from measurements (three are those of functionals that match molecular beams, one of them RPBE), the mean absolute error was 0.41 eV (46% of the mean size) in rev-vdW-DF2, 0.50 (55%) in r²SCAN+rVV10, 0.35 (39%) in optB88-vdW and 0.16 (18%) in RPBE. On average rev-vdW-DF2 put the 7 from the gas 0.56 eV (77%) too low, the 5 splittings on the surface 0.29 eV (31%) too low and the 3 recombinations 0.28 eV (22%) too high. In rev-vdW-DF2, 29 differences between them of over 0.2 eV (0.87 on average) were 58% off, and 86% had the right sign. So rev-vdW-DF2 missed our pass mark (0.2 eV and 25%, with differences under 50% off and 85% right in sign). RPBE met it. Trends between faces are barely tested. No measured case had a halogen, a precursor or a large ligand, or was on Mo or a silicide.", "That check is of clean faces. Among spectators only two values were checked, water's binding among O on Ru and CO's barrier to burning among O on Rh (with 0.44 of a layer, against the measured 0.5), and the mean absolute error was 0.18 eV (20% of the mean size) in rev-vdW-DF2, 0.33 (37%) in r²SCAN+rVV10, 0.18 (21%) in optB88-vdW and 0.27 (30%) in RPBE. These are too few for a pass.", "A lower arrangement may exist. A fragment that is no step's reactant has seldom had such a start.", "Of 161 random states and tops on covered faces, a search twice as long from another seed found one lower by over 0.1 eV for 29 (18%), by 1.12 eV at most, and only a higher one for 25. It found one for 1 of the 2 that had none.", "In 14 random cases with no spin in the narrower cells, VASP's r²SCAN+rVV10 gave the saddles' heights over their two ends within 0.008 eV of this program's on average (1.0% of their mean size), and 0.04 eV at worst."], "outcome": "Its barrier is unknown, which doesn't show that the step is slow. The search with the potential found no path from these reactants to these products. That may mean that the layer leaves it no room or reacts with it, or only that the search failed.", "reaction_energy_eV": {"covered": {"rev-vdW-DF2": -2.26, "r²SCAN+rVV10": -2.62, "optB88-vdW": -1.92, "RPBE": -1.62, "range": "1.00 eV, 48% of their mean size (0.70 eV without RPBE)", "signs": "agree"}}, "doubts": ["Some of these results are doubtful; see the notes after them."], "notes_on_the_results": {"doubts": ["Si2H6* has a pose 1.17 eV lower in rev-vdW-DF2 that counts as broken, though its Si–H distance is only 2.02 Å, so its energy depends on where a bond is taken to end.", "In rev-vdW-DF2 4 of 7 starts of Si2H6* didn't stay as they were. The lowest of those became SiH3SiH* + 2 H*, 1.47 eV below the given state, which may be short-lived.", "On PET-MAD 9 of 56 starts of Si2H6* broke up, so it may split where it reaches the slab, as most of those starts put it in a ready hole in the layer. Its state is only the lowest that stayed whole.", "SiH3* is 0.22 eV higher in rev-vdW-DF2 in the lowest pose found with no bond past the usual limit.", "In rev-vdW-DF2 1 of 5 starts of SiH3* didn't stay as they were. The lowest of those became SiH2* + H*, 0.17 eV below the given state, which may be short-lived."]}, "run_times": ["a search for a fragment's layers with the learned potential PET-MAD (112 atoms): 2,053 s on 16 vCPUs (AMD EPYC).", "anneals by molecular dynamics, and relaxations with a learned potential, and not DFT (104 atoms): 101 s on one shared H100.", "relaxations with a learned potential, and not DFT (104 atoms): 1 s on one shared H100.", "rev-vdW-DF2 relaxation of a slab in our DFT code, 4 runs (104 atoms): 65 to 126 s each on 16 vCPUs (AMD EPYC).", "rev-vdW-DF2 single point on a slab in our DFT code, with a search for lower electronic states (104 atoms): 400 s on 16 vCPUs (AMD EPYC).", "a search for a fragment's poses with the learned potential PET-MAD (104 atoms): 441 s on 16 vCPUs (AMD EPYC).", "a search for a fragment's poses among spectators with the learned potential PET-MAD (112 atoms): 1,106 s on 16 vCPUs (AMD EPYC).", "a search for a step's saddles with the learned potential PET-MAD (112 atoms): 1,869 s on 16 vCPUs (AMD EPYC)."]}